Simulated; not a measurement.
{"formula": "KB3N2H12", "space_group": "Cmcm", "property": "band gap", "method": {"name": "HSE06, without phonons or spin–orbit coupling, but for the values that name the coupling", "program": "dft"}, "notes": ["Coordinates of k are in the reciprocal axes of the conventional cell."], "caution": "The crystal's structure or ground state is in some doubt; see the notes after the results.", "values": {"band_gap_eV": 6.72, "gap_type": "direct", "valence_top_at": "zone-boundary point k = (0, 1, 0)", "conduction_bottom_at": "zone-boundary point k = (0, 1, 0)", "least_direct_gap_eV": 6.72, "band_gap_with_spin_orbit_eV": 6.72}, "structure": {"cell": {"a": 5.132, "b": 7.313, "c": 19.092}, "sites": [["K", "4a", 0, 0, 0], ["B", "4c", 0, 0.273, 0.25], ["B", "8f", 0, 0.2678, 0.1132], ["N", "8f", 0, 0.3925, 0.1811], ["H", "8f", 0, 0.1068, 0.1303], ["H", "8g", 0.1967, 0.1813, 0.25], ["H", "16h", 0.157, 0.4777, 0.1804], ["H", "16h", 0.195, 0.2956, 0.0779]], "relaxed_in": "r²SCAN", "starting_structure": "a measured one from the Crystallography Open Database"}, "ground_state": {"method": "r²SCAN", "program": "dft", "energy_above_hull_meV_per_atom": 67, "band_gap_eV": 5.82, "magnetic_order": "none"}, "notes_on_the_results": {"notes": ["Spin–orbit coupling doesn't change the gap in r²SCAN on this structure, and so is taken not to change HSE06's.", "The remaining notes are on the crystal's structure and ground state.", "Its volume ends 7% larger and its cell's a ends 9% longer than in the measured structure from which it began, which is beyond the usual error."], "on_the_method": {"known_error": "In our tests on 19 crystals other than halides to which it gave over 6 eV, HSE06 missed the measured gap, mostly an edge of absorption, by 0.65 eV on average, and was usually too narrow."}}, "run_times": {"this_property": ["HSE06 single point with band energies (36 atoms, 21 k-points, bands at 6 k-points): 17 s on 16 vCPUs (AMD EPYC).", "r²SCAN+SOC single point with band energies (36 atoms, 32 k-points, with a search for the band edges over many further k-points): 14 s on 16 vCPUs (AMD EPYC).", "Together these used 8.3 vCPU-minutes.", "Of these, the runs added for a study of the band edges with spin–orbit coupling (methods run: r²SCAN+SOC) used 3.7 vCPU-minutes.", "A calculation may also rest on runs that weren't added for it."]}}